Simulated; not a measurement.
{"fragment": "CH3CH2CHCH2", "formula": "C4H8", "face": "Ir(211)", "about": "Part of a network of reactions for the thermal atomic layer deposition of Ir on itself. The slab was cut from the crystal at rev-vdW-DF2's lattice (a = 3.859 Å), and is 8.5 Å thick, with its lowest 50% of atoms held. It has (111) terraces three atoms wide, between (100) steps. In rev-vdW-DF2's tests of this slab with Cl, CO and an adatom, a finer k-mesh than the energies' moved an energy of adsorption by up to 0.008 eV (0.4%), a wider cell (where the site was the same) by 0.009 eV (0.5%), and more held layers by 0.02 eV (1.2%), where the percentages are of those energies' mean size.", "method": "Plane-wave PAW DFT. rev-vdW-DF2 made the structures and vibrations, from starts that learned potentials proposed, and r²SCAN+rVV10, optB88-vdW and RPBE are single points on those structures. optB88-vdW is close kin to rev-vdW-DF2, so their agreement shows little, and RPBE has no dispersion, so it binds large fragments too weakly. A star marks what is adsorbed. Each fragment is alone in its cell on a clean face, where a film that grows is crowded and rough. Energies are electronic, with no zero-point energy unless they say so. The slab is Ir72, with its lowest 36 atoms held, in a cell of 1.09 nm² by 25 Å, with a dipole correction. Its k-mesh is 2×2 shifted for structures and 3×3 shifted for energies, which are extrapolated from a Gaussian smearing of 0.2 eV. Each energy had a search for lower electronic states. rev-vdW-DF2's also tested for a magnet, and the other methods have spin only where it found one. Free molecules and solids were relaxed in rev-vdW-DF2 too, in cells and meshes of their own, and each method has one cutoff for them and the slab. Atoms count as bonded within 1.22 times the sum of their covalent radii plus 0.1 Å, and hollows of different stacking aren't told apart. Wavenumbers are with the slab held still, so by the reduced mass the stretch of a bond to one of its atoms is too low, by up to about half where that atom is much the lighter.", "search": "The learned potential PET-MAD relaxed 112 starts, which were made by docking it at random sites. It then tried 64 changes to the lowest. Another learned potential relaxed 144 more starts. DFT relaxed 5 of the proposed structures.", "known_errors": ["Against 9 binding energies of H, O and small molecules on Ru, Rh and Ir, derived from measurements, the mean absolute error was 0.33 eV (29% of the mean size) in rev-vdW-DF2, 0.49 (43%) in r²SCAN+rVV10, 0.33 (29%) in optB88-vdW and 0.29 (25%) in RPBE. In rev-vdW-DF2, all of them were too strong. RPBE's error is mostly that of NH₃ and two alkanes, which it binds too weakly or not at all. In rev-vdW-DF2, 7 differences between them of over 0.2 eV (0.61 on average) were 25% off, and 100% had the right sign. So rev-vdW-DF2 missed our pass mark (0.2 eV and 25%, with differences under 50% off and 85% right in sign). Trends between faces are barely tested. No measured case had a halogen, a precursor or a large ligand, or was on Mo or a compound.", "A random 75 early fragments were searched again, about three times as hard and from another seed. In rev-vdW-DF2 that found a state over 0.1 eV lower (3% of a mean formation energy) in 6 of them, by at most 0.8 eV. The larger ones among them had had about 50 to 65 starts on PET-MAD, where later ones have 112."], "first_starts_that_became_something_else_on_PET-MAD": {"CH3CHCHCH2* + H*": 1}, "adsorption_energy_eV": {"reaction": "CH3CH2CHCH2(g) → CH3CH2CHCH2*", "rev-vdW-DF2": -2.12, "r²SCAN+rVV10": -2.44, "optB88-vdW": -2.09, "RPBE": -1.02, "range": "1.42 eV, 74% of their mean size (0.35 eV without RPBE)", "signs": "agree"}, "formation_energy_eV": {"reaction": "4 CH4(g) → CH3CH2CHCH2* + 4 H2(g)", "rev-vdW-DF2": 1.34, "r²SCAN+rVV10": 1.45, "optB88-vdW": 1.35, "RPBE": 2.81, "range": "1.47 eV, 85% of their mean size (0.11 eV without RPBE)", "signs": "agree"}, "desorption": {"about": "Whole, by detailed balance with an ideal gas, assuming that every collision sticks with no barrier, on 15 sites a nm². It may react sooner. The adsorbate's atoms vibrate harmonically on a rigid slab, with imaginary modes and those under 50 cm⁻¹ raised to that, which understates the entropy of what is loosely bound.", "°C": [200, 300, 400], "rev-vdW-DF2_zero_point_change_on_adsorbing_eV": -0.03, "free_energy_of_adsorption_at_10_Pa_eV": {"rev-vdW-DF2": [-0.83, -0.55, -0.28], "r²SCAN+rVV10": [-1.14, -0.87, -0.6], "optB88-vdW": [-0.79, -0.52, -0.25], "RPBE": [0.28, 0.55, 0.82]}, "log10_rate_constant_per_s": {"rev-vdW-DF2": [-4.8, -0.9, 1.8], "r²SCAN+rVV10": [-8.1, -3.6, -0.5], "optB88-vdW": [-4.4, -0.5, 2.1], "RPBE": [7.0, 8.8, 10.1], "range": [15.1, 12.4, 10.6], "range_without_RPBE": [3.7, 3.1, 2.6]}}, "in_rev-vdW-DF2": {"bonded": "C to 1 Ir (×2)", "bonds_to_the_slab_Å": {"C1–Ir(s)": [2.12], "C4–Ir(s)": [2.12]}, "own_bonds_Å": {"C1–C4": 1.49, "C4–C6": 1.52, "C6–C9": 1.52}, "bader_charge_e": -0.08, "bader_charges_e": {"C1": -0.14, "C4": -0.1, "C6": 0.05, "C9": 0.01}, "work_function_eV": {"clean": 5.53, "with_it": 4.89}, "d_band_centre_of_the_bonded_atoms_when_clean_eV": -1.9, "largest_move_of_a_slab_atom_Å": 0.05, "wavenumbers_cm-1": "53 90 108 135 178 235 300 389 432 520 612 734 835 873 966 989 1015 1036 1076 1142 1224 1244 1309 1322 1363 1376 1404 1418 2637 2880 2882 2908 2926 2965 2995 3016", "poses_and_their_eV_above_it_on_the_structures_mesh": [["C to 1 Ir (×2)", 0.0], ["C to 1 Ir (×2)", 0.02], ["C to 2 Ir; C to 1 Ir", 0.03], ["C to 2 Ir; H to 1 Ir; C to 1 Ir", 0.06]], "structure_Å": "C1 0.00 0.00 1.87; H2 0.38 1.03 1.91; H3 -0.83 -0.15 2.58; C4 1.07 -1.04 1.96; H5 0.73 -1.93 2.53; C6 2.44 -0.58 2.44; H7 2.85 0.16 1.72; H8 2.29 -0.03 3.39; C9 3.44 -1.70 2.67; H10 4.41 -1.32 3.01; H11 3.07 -2.43 3.40; H12 3.65 -2.26 1.72; Ir(s) -1.07 -0.19 0.05; Ir(s) 0.99 -1.91 0.04"}, "run_times": ["a search for a fragment's poses with the learned potential PET-MAD (84 atoms): 543 s on 16 vCPUs (Intel Xeon).", "relaxations with a learned potential, and not DFT (84 atoms): 37 s on one shared H100.", "rev-vdW-DF2 relaxation of a slab, 6 runs (72 to 84 atoms): 37 to 641 s each on 16 vCPUs (AMD EPYC, Intel Xeon).", "rev-vdW-DF2 single point on a slab, with a search for lower electronic states, 3 runs (72 to 84 atoms): 23 to 447 s each on 16 vCPUs (AMD EPYC, Intel Xeon).", "r²SCAN+rVV10 single point on a slab, with a search for lower electronic states, 2 runs (72 to 84 atoms): 120 to 589 s each on 16 vCPUs (AMD EPYC, Intel Xeon).", "optB88-vdW single point on a slab, with a search for lower electronic states, 2 runs (72 to 84 atoms): 48 to 292 s each on 16 vCPUs (AMD EPYC, Intel Xeon).", "RPBE single point on a slab, with a search for lower electronic states, 2 runs (72 to 84 atoms): 37 to 55 s each on 16 vCPUs (AMD EPYC).", "rev-vdW-DF2 force constants of an adsorbate by finite differences in the DFT code, 2 runs (84 atoms): 1,685 to 2,255 s each on 16 vCPUs (Intel Xeon)."]}